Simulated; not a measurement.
{"subject": "Segregation of B in place of Si to the Σ11 (113)[1-10] symmetric tilt boundary of NiSi2 (fluorite)", "series": ["Guests in place of Si at the Σ11 (113)[1-10] symmetric tilt boundary of NiSi2 (fluorite), in which the guest changes", "B in place of Si at the grain boundaries of NiSi2 (fluorite), in which the boundary changes"], "method": "Plane-wave PAW r²SCAN, at a cutoff of 480 eV, with no spin–orbit coupling, zero-point energy or entropy. The periodic cell has 126 sites and one guest for every 0.72 nm² of the boundary, 8.5 Å from its images. Its size is fixed, and its second boundary, whose atoms are held, is 11.7 Å away. The learned potential PET-MAD proposed forms at the boundary from 41 starts. r²SCAN relaxed 7 of those forms, mostly the likeliest to be lowest. The perfect crystal, in a cell of 96 sites, was searched likewise. Throughout, the perfect crystal included, the guest replaces one Si atom. It may prefer another sort of site, which isn't compared here. A guest beside a vacancy wasn't tried, and a large one may lie lower there. Relaxations ran to 0.015 eV/Å, looser than the program's default, on 5 k-points with a Gaussian smearing of 0.25 eV. Each energy is a single point on 35 k-points, at a smearing of 0.15 eV, with a search for lower electronic states, extrapolated to no smearing. In those the program solves a few k-points and interpolates to the rest, which isn't its default, and the search's trials take a coarser mesh. The other cells' meshes are about as dense. The other methods are such single points on r²SCAN's lowest structures, scaled to their own volume of NiSi2: PBEsol (360 eV, lengths × 1.0007) and RPBE (360 eV, lengths × 1.0174). Neighbours are an element's atoms up to 1.25 times as far as its nearest. A segregation energy is a form's energy less that of the guest's lowest form in the perfect crystal, so a negative one means that the boundary binds it. Whether the guest would dissolve or precipitate isn't tested.", "known_errors": "In our tests on 6 cases in conducting compounds, twice the area moved the lowest segregation energy by 0.03 eV on average (3% of the mean size, and at most 0.05 eV), and the change in the work of separation by 0.02 eV on average (2% of the mean size, and at most 0.03 eV). Harder searches on other potentials found a form over 0.05 eV lower, in the bulk or at the boundary, in 1 of 20 random cases, and on the faces in 1 of 20. The wider cells were of NiAl, RuAl and TiN, the searches were in those, ZrN and TaN, and neither had a silicide or an antisite. ", "lab_check": "Too few measurements could be compared to pass or fail our segregation energies in conducting compounds. Against the only one, a loosely measured free energy in NiAl, r²SCAN bound the guest too strongly, by 438% of the measured size.", "clean_boundary": {"method": "r²SCAN", "crystal": "fluorite", "sigma": 11, "disorientation_deg": 50.48, "energy_J_m2": 0.734, "excess_volume_A": 0.31, "work_of_separation_J_m2": 2.15, "roomiest_hole_radius_A": 2.31, "roomiest_hole_radius_in_the_bulk_A": 2.33, "repeat_in_coincidence_cells": 1, "found_by": "A search of 2,707 trials on interatomic potentials, ranked by the learned PET-MAD, varied the grains' slide, the boundary's number of atoms and its repeat, at the crystal's composition. r²SCAN relaxed the lowest candidates, and this is the lowest of those that ended soundly, or the simplest that ties with it."}, "in_the_perfect_crystal": [{"form": "in place of Si", "r²SCAN": {"site_without_the_guest": {"neighbours": "4 Ni at a mean 2.33 Å and 6 Si at a mean 2.69 Å", "Voronoi_volume_A3": 14.0}, "guest_to_neighbours_A": {"Ni": [2.27, 2.27, 2.27, 2.27], "Si": [2.63, 2.63, 2.64, 2.64, 2.64, 2.64]}, "guest_Voronoi_volume_A3": 13.1, "largest_move_of_the_host_A": 0.06, "guest_Bader_charge_e": -0.14}}], "at_the_boundary": [{"form": "off its site, on the plane, with one Si site (the roomiest) left empty 3.0 Å away", "such_places_per_nm2": 4.16, "r²SCAN": {"site_without_the_guest": {"neighbours": "3 Ni at a mean 2.36 Å and 4 Si at a mean 2.48 Å", "Voronoi_volume_A3": 15.3}, "guest_off_that_site_A": 3.02, "guest_to_neighbours_A": {"Si": [1.93, 2.14, 2.19, 2.19], "Ni": [2.16, 2.16, 2.42]}, "guest_Voronoi_volume_A3": 10.3, "largest_move_of_the_host_A": 1.32, "guest_Bader_charge_e": -1.2, "segregation_energy_eV": -1.05}}, {"form": "in place of Si, 1.1 Å from the plane", "such_places_per_nm2": 4.16, "r²SCAN": {"site_without_the_guest": {"neighbours": "3 Ni at a mean 2.38 Å and 4 Si at a mean 2.54 Å", "Voronoi_volume_A3": 14.8}, "guest_off_that_site_A": 1.22, "guest_to_neighbours_A": {"Ni": [2.09, 2.16, 2.33], "Si": [2.3, 2.3, 2.34, 2.5, 2.52]}, "guest_Voronoi_volume_A3": 12.2, "largest_move_of_the_host_A": 1.25, "guest_Bader_charge_e": -0.35, "segregation_energy_eV": -0.33}}, {"form": "in place of Si, 3.1 Å from the plane", "such_places_per_nm2": 8.31, "r²SCAN": {"site_without_the_guest": {"neighbours": "4 Ni at a mean 2.32 Å and 5 Si at a mean 2.70 Å", "Voronoi_volume_A3": 14.5}, "guest_to_neighbours_A": {"Ni": [2.14, 2.15, 2.18, 2.34], "Si": [2.25, 2.44, 2.53]}, "guest_Voronoi_volume_A3": 12.5, "largest_move_of_the_host_A": 0.29, "guest_Bader_charge_e": -0.26, "segregation_energy_eV": 0.08}}, {"form": "in place of Si, 2.1 Å from the plane (the tightest site)", "such_places_per_nm2": 8.31, "r²SCAN": {"site_without_the_guest": {"neighbours": "4 Ni at a mean 2.35 Å and 6 Si at a mean 2.70 Å", "Voronoi_volume_A3": 14.1}, "guest_to_neighbours_A": {"Ni": [2.21, 2.26, 2.37, 2.37], "Si": [2.31, 2.44, 2.5, 2.75, 2.85]}, "guest_Voronoi_volume_A3": 12.9, "largest_move_of_the_host_A": 0.18, "guest_Bader_charge_e": -0.25, "segregation_energy_eV": 0.27}}, {"form": "in place of Si, 1.6 Å from the plane", "such_places_per_nm2": 8.31, "r²SCAN": {"site_without_the_guest": {"neighbours": "4 Ni at a mean 2.37 Å and 6 Si at a mean 2.77 Å", "Voronoi_volume_A3": 14.8}, "guest_off_that_site_A": 0.68, "guest_to_neighbours_A": {"Ni": [2.1, 2.11, 2.14], "Si": [2.33, 2.42, 2.44]}, "guest_Voronoi_volume_A3": 13.8, "largest_move_of_the_host_A": 0.18, "guest_Bader_charge_e": -0.21, "segregation_energy_eV": 0.35}}], "lowest_form": {"segregation_energy_eV": {"r²SCAN": -1.05, "PBEsol": -0.9, "RPBE": -1.09}, "agreement": "The methods agree on the sign. In r²SCAN, PBEsol and RPBE the boundary binds the guest. They span 0.19 eV, or 17% of the largest."}, "cohesion": {"method": "The cell is parted at the weakest cut that was found for the clean boundary (others may be as weak) by 13 Å of vacuum, with a dipole correction, and relaxed. The change in the work of separation is the guest's energy on the faces less that in its lowest form at the boundary (Rice and Wang's measure), so a positive one strengthens it and a negative one embrittles it. This is ideal brittle parting, with no plasticity, and it matters only as far as the guest gathers there. r²SCAN relaxed 3 of the potential's forms on the faces.", "lab_check": "Too few measurements could be compared to pass or fail our changes to cohesion in conducting compounds. r²SCAN had the right sign for 0 of 2 guests that mechanical tests find to strengthen NiAl's boundaries, or for 2 of 2 with the guest left where the cut finds it. No other compound was checked.", "with_the_guest_in_its_lowest_form_on_or_just_under_either_face": {"form": "in the outermost plane of a face that ends in Ni and Si, with one Si site left empty on the other face", "r²SCAN": {"site_without_the_guest": {"neighbours": "2 Ni at a mean 2.37 Å and 3 Si at a mean 2.57 Å"}, "guest_to_neighbours_A": {"Ni": [2.0, 2.0], "Si": [2.03, 2.03, 2.11]}, "largest_move_of_the_host_A": 0.54, "guest_Bader_charge_e": -1.26, "change_in_work_function_eV": -0.12, "segregation_energy_eV": -0.27}, "change_in_work_of_separation_eV_per_guest": {"r²SCAN": 0.78, "PBEsol": 0.59, "RPBE": 0.58}, "at_this_coverage": {"r²SCAN": {"J_m2": 0.17, "percent_of_the_clean_work": 8.1}}, "agreement": "The methods agree on the sign. In r²SCAN, PBEsol and RPBE it raises the work of separation of the boundary. They span 0.20 eV, or 26% of the largest."}, "with_the_guest_left_where_that_cut_finds_it": "the same form"}, "structure": {"about": "The lowest form at the boundary, relaxed in r²SCAN, in Å, from the guest outwards. The boundary is normal to z.", "cell": [[5.713, -6.316, 0.0], [5.713, 6.316, 0.0], [0.0, 0.0, 23.364]], "atoms": "B 0.00 0.00 0.00; Si -1.91 0.32 0.00; Si 1.28 1.72 0.00; Ni 0.68 0.70 1.93; Ni 0.68 0.70 -1.93; Si 0.87 -1.54 1.30; Si 0.87 -1.54 -1.30; Ni -1.04 -2.18 0.00; Si 3.21 0.30 0.00; Ni 2.75 -1.98 0.00; Si -1.21 1.26 3.02; Si -1.21 1.26 -3.02; Si -3.01 -1.62 -1.32; Si -3.01 -1.62 1.32; Ni -3.08 0.66 1.88; Ni -3.08 0.67 -1.88; Si 0.72 3.02 2.09; Si 0.72 3.02 -2.09; Si 0.72 -0.46 3.85; Si 0.73 -0.45 -3.85; Si -1.14 -3.25 -2.09; Si -1.14 -3.25 2.09; Si 2.60 1.24 3.05; Si 2.60 1.24 -3.05; Ni 0.85 4.17 0.00; Ni 0.75 -2.72 3.32; Ni 0.75 -2.72 -3.32; Si -4.46 0.27 0.00; Si -0.59 -4.55 0.00; Si 2.69 -3.31 -1.95; Si 2.70 -3.31 1.94; Ni 4.49 0.73 1.94; Ni 4.49 0.73 -1.94; Si -3.09 -0.46 3.85; Si -3.09 -0.45 -3.85; Ni -1.16 3.59 3.35; Ni -1.16 3.59 -3.35; Si -1.08 4.76 1.32; Si -1.08 4.76 -1.32; Si -1.16 -2.17 4.54; Si -1.16 -2.17 -4.55; Ni -1.19 0.09 5.12; Ni -1.18 0.09 -5.13; Ni -3.08 -2.73 3.34; Ni -3.08 -2.73 -3.34; Si 2.64 -2.18 4.52; Si 2.64 -2.18 -4.52; Ni 2.62 0.08 5.13; Ni 2.62 0.08 -5.13; Si 0.74 -5.07 3.01; Si 0.74 -5.06 -3.01; Si -1.17 2.39 5.34; Si 4.54 -0.45 3.85; Si -1.17 2.40 -5.34; Si 4.54 -0.45 -3.85; Si 0.73 4.15 4.56; Si 0.73 4.15 -4.56; Si 0.72 0.66 6.31; Si 0.72 0.66 -6.32; Si 2.65 2.39 5.34; Si 2.65 2.39 -5.35; Si 0.75 -3.91 5.33; Si 0.75 -3.91 -5.33; Si -3.09 0.66 6.31; Si -3.09 0.66 -6.32; Ni -4.99 0.09 5.12; Ni -4.99 0.10 -5.13; Ni 0.74 2.97 6.53; Ni 0.74 2.97 -6.53; Si -1.18 -1.09 7.10; Si -1.18 -1.09 -7.10; Ni -1.16 -3.34 6.52; Ni -1.16 -3.34 -6.53; Si 2.63 -1.10 7.10; Si 2.63 -1.09 -7.10; Ni 2.65 -3.34 6.52; Ni 2.65 -3.34 -6.53; Si 4.53 0.66 6.31; Si 4.53 0.66 -6.32; Si 0.74 -2.81 7.80; Si 0.74 -2.81 -7.81; Ni 0.71 -0.54 8.32; Ni 0.72 -0.54 -8.33; Si -1.17 3.50 7.81; Si -1.17 3.50 -7.81; Si 0.77 1.81 8.61; Si 0.77 1.81 -8.62; Si 0.72 5.22 7.10; Si 0.72 5.22 -7.10; Si -3.07 -2.81 7.81; Si -3.07 -2.81 -7.81; Ni -3.09 -0.54 8.32; Ni -3.09 -0.54 -8.33; Si -3.04 1.81 8.61; Si -3.04 1.81 -8.61; Ni 4.52 -0.54 8.32; Ni 4.53 -0.54 -8.33; Si -1.21 0.00 9.58; Si -1.21 0.00 -9.59; Si -1.14 -4.50 8.61; Si -1.14 -4.50 -8.61; Si 2.60 0.00 9.58; Si 2.60 0.00 -9.59; Ni -1.11 2.34 9.74; Ni -1.11 2.34 -9.74; Ni 2.70 2.34 9.74; Ni 2.70 2.34 -9.74; Si 0.60 -1.71 10.35; Si 0.60 -1.71 -10.35; Ni 0.80 -3.98 9.74; Ni 0.80 -3.98 -9.74; Si -5.02 0.00 9.58; Si -5.02 0.00 -9.59; Si -3.21 -1.71 10.35; Si -3.21 -1.71 -10.35; Si -1.30 4.61 10.35; Si -1.30 4.61 -10.35; Ni -1.33 -1.12 11.68; Si -1.78 1.33 11.68; Si 2.03 1.33 11.68; Ni 2.48 -1.12 11.68; Si 0.16 2.83 11.68; Si -1.74 -3.49 11.68; Si 2.07 -3.49 11.68; Si 0.13 -4.99 11.68; Ni 0.58 5.19 11.68"}, "run_times": ["relaxations with the learned potential PET-MAD, which propose the guest's sites, 3 runs (96 to 126 atoms): 60 to 285 s each on 16 vCPUs (AMD EPYC).", "r²SCAN relaxation, 20 runs (96 to 126 atoms): 52 to 686 s each on 8 vCPUs (AMD EPYC, Intel Xeon).", "r²SCAN single point, with a search for lower electronic states, in the DFT code, 2 runs (96 atoms): 416 to 467 s each on 8 vCPUs (AMD EPYC).", "PBEsol stresses of the perfect crystal, for its lattice, in the DFT code (3 atoms): 6 s on 16 vCPUs (AMD EPYC).", "PBEsol single point, with a search for lower electronic states, in the DFT code, 4 runs (96 to 126 atoms): 155 to 473 s each on 8 vCPUs (AMD EPYC, Intel Xeon).", "RPBE stresses of the perfect crystal, for its lattice, in the DFT code (3 atoms): 6 s on 16 vCPUs (AMD EPYC).", "RPBE single point, with a search for lower electronic states, in the DFT code, 4 runs (96 to 126 atoms): 180 to 374 s each on 8 vCPUs (AMD EPYC, Intel Xeon).", "r²SCAN single point, with a search for lower electronic states, in the DFT code (126 atoms): 53 s on one H200.", "r²SCAN single point, with a search for lower electronic states, in the DFT code, 6 runs (126 atoms): 290 to 672 s each on 16 vCPUs (AMD EPYC, Intel Xeon).", "r²SCAN single point, with a search for lower electronic states, in the DFT code (126 atoms): 47 s on one H100.", "PBEsol single point, with a search for lower electronic states, in the DFT code (126 atoms): 296 s on 16 vCPUs (AMD EPYC).", "PBEsol single point, with a search for lower electronic states, in the DFT code (126 atoms): 24 s on one H100.", "RPBE single point, with a search for lower electronic states, in the DFT code (126 atoms): 278 s on 16 vCPUs (AMD EPYC).", "RPBE single point, with a search for lower electronic states, in the DFT code (126 atoms): 24 s on one H100."]}